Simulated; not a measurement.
{"formula": "ZnO", "space_group": "P6_3mc", "property": "point defect", "of": {"defect": "interstitial Mn"}, "method": {"name": "r²SCAN supercell at one k-point, searched from several starting structures in PBEsol, relaxed in VASP, given its energies by single points in our DFT code, corrected for its size, and set against HSE06's band edges, with VASP's changes of energy in a larger supercell of 140 atoms", "program": "VASP 6.6.1 for the supercells' structures, with our DFT code for their energies, our DFT code for the band edges and the permittivity, and pydefect 0.10.1 for the correction", "known_error": "Twenty-nine levels of Ti to Cu, nearly all in tetrahedral semiconductors, were 0.2 eV from measured ones on average, but both in gaps of over 3.5 eV were 0.8 too high; formation energies were 0.5 eV off for Schottky and Frenkel pairs, nearly all in halides, and a like calculation of neutral oxygen vacancies was 0.8 eV off; those tests had no larger supercell. All those tests but the oxygen vacancies' had VASP's energies for the supercells, and not our DFT code's. The cells weren't relaxed again in our DFT code, which would usually change the energies only slightly. A capture's relaxation and emission peak are more sensitive to that."}, "notes": ["Charges from +5 to +1 were calculated, in a supercell of 72 atoms whose images lie 9.7 Å apart. There, at one mean-value k-point, away from Γ, VASP relaxed 32 defect structures with PBEsol, and then, with r²SCAN, the best at each charge that the defect held. A relaxation stops, often at its first step in the second functional, once it is predicted to gain under 4 meV more in the first or 8 meV in the second, and that gain is counted. One that runs out of steps may have up to 50 meV left. The size correction (after Kumagai and Oba) uses a static permittivity of 8.8 to 9.7 by axis.", "The remaining notes are on the crystal's structure and ground state.", "The gap of an oxide of Zn, Cd, In or tetravalent Sn in r²SCAN is often half the real one."], "caution": "Some of these results are doubtful; see the notes after them.", "structure": {"cell": {"a": 3.235, "c": 5.212}, "sites": [["Zn", "2b", "1/3", "2/3", 0], ["O", "2b", "1/3", "2/3", 0.3795]], "relaxed_in": "r²SCAN", "starting_structure": "a measured one from the Crystallography Open Database"}, "values": {"host_band_gap_eV": 2.53, "stable_charges": [4, 3, 2, 1], "further_charges_may_be_stable": true, "transition_levels": [{"charges": "+4/+3", "above_valence_band_eV": 0.29, "below_conduction_band_eV": 2.23}, {"charges": "+3/+2", "above_valence_band_eV": 0.67, "below_conduction_band_eV": 1.86}, {"charges": "+2/+1", "above_valence_band_eV": null, "below_conduction_band_eV": null}], "formation_energy_with_fermi_level_at_valence_band_top_eV": {"+4": -2.8, "+3": -2.5, "+2": -1.83, "+1": null}, "formation_energy_with_fermi_level_in_mid_gap_eV": 0.7, "growth_for_these_energies": {"favours_the_defect": "most", "chemical_potentials_from_elements_at_0_K_eV": {"Mn": -0.53}, "in_equilibrium_with": ["elemental Zn", "solid MnO from the Materials Project"]}, "unpaired_electrons": {"+4": 3, "+3": 4, "+2": 5}}, "ground_state": {"method": "r²SCAN", "program": "our DFT code", "energy_above_hull_meV_per_atom": 0, "magnetic_order": "none"}, "notes_on_the_results": {"notes": ["Aligned by the mean electrostatic potential, HSE06's valence-band top lies 0.92 eV below r²SCAN's, and its conduction-band bottom 0.38 eV above r²SCAN's, whose gap is 1.23 eV with the supercell's settings. Unless it is said below, a deep level stays put while those edges move, so its depth changes by that edge's shift.", "The formation energies and levels are from single points in our DFT code with r²SCAN, at the same k-point, on the structures that VASP relaxed: the perfect cell's and the defect's at charges of +5, +4, +3, +2 and +1. The elements' energies are our DFT code's too, as the chemical potentials are. The structures, the spins, the orbitals that decide which states count, the band masses, the changes in the larger supercell and the relaxation that follows a capture are VASP's. So are r²SCAN's own gap and band edges above.", "With r²SCAN, VASP also relaxed the states that are stable or nearly so in a larger supercell, of 140 atoms whose images lie 12.4 Å apart, and corrected them likewise. That changed their energies by −0.33 eV at +4, −0.13 eV at +3 and −0.05 eV at +2. The results include those changes, while the structures, the relaxation that follows a capture and any other state's energy are the first cell's. Counting from the valence-band top, the first cell alone gave (+4/+3) at 0.09 eV; (+3/+2) at 0.59 eV; (+2/+1) not settled; (+1/0) not settled. A still larger cell might move (+4/+3) by up to as much again, either way.", "The level (+2/+1) isn't given: a further electron may well be held like the one before it, but this method can't show how deeply. It isn't known whether the defect can turn negative.", "At a charge of +3, with four unpaired electrons and 94% of the atoms' spin on one Mn, it has 5 O at 1.92 to 2.26 Å, and one Zn atom has moved 0.9 Å away from it. At a charge of +2, with five unpaired electrons and 92% of the atoms' spin on one Mn, it has 5 O at 1.96 to 2.24 Å, and one Zn atom has moved 0.9 Å away from it. At a charge of +4, with three unpaired electrons and 94% of the atoms' spin on one Mn, it has 5 O at 1.80 to 1.96 Å, and one Zn atom has moved 1.0 Å away from it.", "From its element at 0 K, whatever else that would form, it costs 0.53 eV less.", "No figures are given for its capture of an electron at a charge of +3, since this study doesn't settle them.", "Where Mn has a partly filled d or f shell, its levels are less sure, since r²SCAN misplaces such a shell. That near the valence-band top, and at so high a charge, (+4/+3) may not lie in the gap at all, given the error of the correction for the cell's size.", "These further numbers aren't settled. By r²SCAN's own states, at +5, +4, +3, +2 and +1, (+2/+1) lies 2.83 eV inside the conduction band. A level so far inside a band says little of the defect, since one of its two states is then far from the lowest at its charge.", "Whether a charge more negative than +1 is stable isn't known, since that turns on an energy that this method can't give.", "These numbers aren't settled, and are only for information. With the Fermi level at the valence-band top, the formation energy came out at 0.57 eV or less at a charge of +1 and 3.06 eV or less at 0. A bound isn't a run's energy, but that of the next charge with a weakly bound carrier added.", "With the Fermi level at the valence-band top, the formation energy is −0.07 eV at a charge of +5. By these runs that charge is never stable, and in a larger cell the defect may not keep it.", "O₂ is taken as no richer than at 1000 K and 1 bar, and all else is at 0 K. With the Fermi level less than 0.92 eV above the valence-band top its energy is below zero, so it would form until it had pushed the Fermi level back.", "The size correction reaches 3.9 eV in the first supercell, so the energy at a charge of +4 and +3 is less sure. The level (+4/+3) lies inside r²SCAN's own valence band, and would leave the gap if it moved with that edge to HSE06's. The level (+3/+2) lies inside r²SCAN's own valence band, and would leave the gap if it moved with that edge to HSE06's. Only its likeliest places were calculated, so a lower one may have been missed. Only the nearest neighbours are listed, so longer bonds may be left out. HSE06 often makes so wide a gap too narrow, by a few tenths of an eV or, in the widest, by over 2 eV, so levels may lie further from one edge or both than is given, and one just inside the true gap may be missed. The edges' error also passes into the formation energies of charged states, and of those with a shallow or localised carrier."]}, "run_times": {"this_property": ["Our DFT code, r²SCAN single point, 7 runs: from 4 s (4 atoms, 245 k-points) to 95 s (73 atoms, 1 k-point, spin-polarised, charged cell) on 4 vCPUs (Intel Xeon), summing to 4.9 min.", "Our DFT code, HSE06 single point with band energies (4 atoms, 405 k-points, bands at 1 k-point): 16 s on 16 vCPUs (AMD EPYC).", "Our DFT code, r²SCAN single point with band energies (4 atoms, 486 k-points, bands at 4 k-points): 6 s on 4 vCPUs (Intel Xeon Platinum 8488C).", "Our DFT code, r²SCAN DFPT Γ-point phonons, permittivity and Born charges with their ground state (4 atoms, 600 k-points, further k-points of its own for the field's response): 44 s on 4 vCPUs (Intel Xeon).", "pydefect, finite-size charge corrections, 44 runs: 2 to 4 s each on 4 vCPUs, summing to 1.9 min.", "Its runs, timed or not, include those on the perfect crystal, and any on an element, but not those behind its hull of competing phases."]}}